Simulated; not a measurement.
{"molecule": "ZnMe2(thf)", "what": "How dimethyl(tetrahydrofuran)zinc ionises, takes up an electron and breaks into ions, in the gas", "formula": "C6H14OZn", "ligands": {"Me": "methyl", "thf": "tetrahydrofuran"}, "about": "Each species is calculated as one molecule in vacuum, in its lowest form found. Molecules are chosen to fill series, and some have never been made.", "series": ["The ions of Zn(thf)X2, in the gas", "The ions of ZnMe2L (L neutral), in the gas", "Ions by the loss of X from Zn(thf)X2, in the gas", "Ions by the loss of Me from ZnMe2L (L neutral), in the gas", "Ions by the loss of thf from Zn(thf)X2, in the gas", "Ions by the loss of L from ZnMe2L (L neutral), in the gas"], "method": {"program": "PySCF 2.15.1, with density fitting. Our own code converges most of its orbitals, by direct minimisation, moves the atoms, and does some of its sums in a faster order.", "structures": "Relaxed in ωB97X-D3(BJ) and def2-TZVP (def2-SVP on C and H past 12 atoms), with core potentials beyond Kr, and with diffuse s and p functions for an anion. Differences of its forces gave the harmonic vibrations. Hirshfeld's charges and spins rest on spherical, spin-restricted Hartree–Fock atoms in their ground configurations, with fractional fillings.", "search": "A neutral's shapes, conformers and spins were searched with the learned potential OrbMol-v2, and then with DFT. Each ion was relaxed in its likely spins, first in def2-SVP, from the neutral's structure, from forms that the potential proposed and, with up to 8 atoms, from stretched and bent ones. It's the lowest form that any start reached, even if its bonds changed. Other isomers weren't searched for, and may lie lower.", "energies": "Differences of single points on those structures, with all electrons and scalar relativity (X2C), in x2c-TZVPPall with diffuse s, p and d functions (on H, x2c-TZVPall with a diffuse s). Each electronic state is the lowest found in ωB97X-D3(BJ), and the other methods start from it. Open shells are unrestricted, and so is a singlet where that was found to lower it. The main method is ωB97M-V, whose VV10 term is added after convergence, and B2GP-PLYP is a double hybrid. Each species has the spin that is lowest in ωB97M-V, unless all three other functionals put another lower. PBE0, and r²SCAN more so, tend to spread a hole or an extra electron too widely, which makes such ions too stable. An anion counts only if it holds its electron, in ωB97M-V and at its own structure, since the energy of one that doesn't depends on the basis.", "shared_terms": "Every method's value includes the same spin–orbit shift, from two-component X2C with Boettger's screening, in a split-valence basis, with 30% exact and 70% non-collinear Slater exchange, whose spin part is scaled where a transition metal's spin would otherwise change. In tests that scaling itself lowered a state by up to 0.14 eV (2% of an ionisation energy), and which states had it isn't recorded. The shift can also miss much of a degenerate level's lowering, which matters most in small radicals of heavy metals. Adiabatic values and thresholds are for 0 K, with the same unscaled zero-point energies. Vertical ones have none. An affinity is positive where the anion lies below the neutral.", "neutrals_whose_search_was_refined_in_PBE0-D3(BJ)_in_dft": ["ZnMe2(thf)", "CH3", "ZnMe2", "THF"]}, "checks_against_measurements": ["On 58 measured vertical ionisation energies of main-group molecules (all closed-shell, and mostly halides, hydrides and organics), ωB97M-V is off by a mean of 0.14 eV (1.3%), which passes the limit of 3% that was set beforehand, as do its trends. It had no case like this one, so this counts as unchecked.", "On 34 measured adiabatic ionisation energies of main-group molecules (mostly small hydrides, halides and alkyls, and none of Ga, In, Sn or Zn), ωB97M-V is off by a mean of 0.16 eV (1.6%), which passes the limit of 3% that was set beforehand, as do its trends. It had no case like this one, so this counts as unchecked.", "On 16 measured thresholds of dissociative ionisation (of halomethanes, three hydrides and three carbonyls), ωB97M-V is off by a mean of 0.25 eV (2.1%), which passes the limit of 3% that was set beforehand, as do its trends. It had no case like this one, so this counts as unchecked.", "Vertical affinities and the other thresholds have no check of their own."], "check_of_the_search": "120 of these molecules, of up to 25 atoms, were drawn at random and calculated again from other starts, with twice the search. Of 63 main-group ones, 59 kept their ionisation energies and adiabatic affinity within 0.05 eV (about 0.5% of an ionisation energy), and in 1 a value changed by over 0.2 eV or only one search found the ion. Of 57 with a transition metal, 54 kept their ionisation energies and adiabatic affinity within 0.05 eV (about 0.5% of an ionisation energy), and in none a value changed by over 0.2 eV or only one search found the ion.", "check_in_a_second_code": "Psi4 1.11 repeated ωB97M-V's single points for 56 small molecules drawn at random, from its own first guess and with no search for the electronic state. Of 99 adiabatic ionisation energies and affinities, 88 agree within 0.02 eV (about 0.2% of an ionisation energy, or 1% of an affinity), and 9 differ by over 0.1 eV. In 8 of those Psi4's total energies are the higher, as they would be if it stopped in a higher state. The median difference is 0.3 meV. ", "ionisation": {"vertical_ionisation_energy": {"eV": {"ωB97M-V": 8.82, "PBE0-D3(BJ)": 8.55, "r²SCAN-D4": 8.45, "B2GP-PLYP-D3(BJ)": 8.68}, "agreement": "They agree on its sign, and span 0.37 eV (4% of ωB97M-V's).", "of_which_eV": {"spin–orbit": 0.0}}, "adiabatic_ionisation_energy": {"eV": {"ωB97M-V": 7.71, "PBE0-D3(BJ)": 7.52, "r²SCAN-D4": 7.41, "B2GP-PLYP-D3(BJ)": 7.58}, "agreement": "They agree on its sign, and span 0.30 eV (4% of ωB97M-V's).", "of_which_eV": {"zero-point": -0.05, "spin–orbit": 0.0}}, "the_ion's_relaxation_from_the_neutral's_structure_in_ωB97M-V_eV": -1.06, "the_orbital_that_is_emptied_in_ωB97M-V": {"percent_on": {"C 2p": 86, "C 2s": 7, "beyond the free atoms' filled and partly filled shells": 5}, "rms_radius_Å": 2.0, "without_that_electron_it_is_a": "doublet"}}, "attachment": {"notes": ["At the neutral's structure, ZnMe2(thf)⁻ isn't bound in these calculations, so no vertical affinity is given.", "No form of ZnMe2(thf)⁻ was found that holds its electron and lies less than 1 eV above ZnMe2(thf), in ωB97X-D3(BJ) and without zero-point energy.", "With its dipole of 3.3 D in ωB97M-V, the neutral may hold an electron very weakly at its own structure, farther out than these bases reach."]}, "breaking": {"a_threshold_is": "The least energy that an electron has to bring, for two parts at rest in their lowest forms. An ion can appear later than that, since no barrier or rate of breaking is calculated, and attachment happens only at the molecule's resonances, which aren't calculated either. A negative threshold means that the step gives out energy. To break a bond into neutrals or an ion pair, an electron usually has to excite the molecule first, which can take several eV more than the energy given. Only the breaks that are listed were calculated, and another, such as one within a ligand or the loss of H2 or HX, may need less.", "breaks": [{"parts": [{"species": "ZnMe(thf)", "name": "methyl(tetrahydrofuran)zinc", "spins": {"ZnMe(thf)": "doublet", "ZnMe(thf)⁺": "singlet", "ZnMe(thf)⁻": "singlet"}, "in_ωB97M-V_eV": {"adiabatic ionisation energy": 4.86, "adiabatic electron affinity, to ZnMe(thf)⁻ (as loosely held pieces)": 0.84}, "notes": ["ZnMe(thf)⁻ has 1 stretched or broken Zn–O bond (5.50 Å). Without the long bond, its pieces are CH3Zn (Hirshfeld charge -0.88) and C4H8O (Hirshfeld charge -0.12)."]}, {"species": "CH3", "name": "methyl radical", "spins": {"CH3": "doublet", "CH3⁺": "singlet", "CH3⁻": "singlet"}, "in_ωB97M-V_eV": {"adiabatic ionisation energy": 9.74, "adiabatic electron affinity": 0.05}}], "thresholds": [{"bond dissociation energy at 0 K": "ZnMe2(thf) → ZnMe(thf) + CH3", "eV": {"ωB97M-V": 3.25, "PBE0-D3(BJ)": 3.09, "r²SCAN-D4": 2.97, "B2GP-PLYP-D3(BJ)": 3.13}, "agreement": "They agree on its sign, and span 0.28 eV (9% of ωB97M-V's).", "of_which_eV": {"zero-point": -0.18, "spin–orbit": 0.0}}, {"dissociative ionisation": "e⁻ + ZnMe2(thf) → ZnMe(thf)⁺ + CH3 + 2 e⁻", "eV": {"ωB97M-V": 8.11, "PBE0-D3(BJ)": 8.0, "r²SCAN-D4": 7.93, "B2GP-PLYP-D3(BJ)": 7.94}, "agreement": "They agree on its sign, and span 0.18 eV (2% of ωB97M-V's).", "of_which_eV": {"zero-point": -0.14, "spin–orbit": 0.0}, "dissociation_energy_of_ZnMe2(thf)⁺_into_these_in_ωB97M-V_eV": 0.4}, {"dissociative ionisation": "e⁻ + ZnMe2(thf) → ZnMe(thf) + CH3⁺ + 2 e⁻", "eV": {"ωB97M-V": 12.98, "PBE0-D3(BJ)": 13.08, "r²SCAN-D4": 13.12, "B2GP-PLYP-D3(BJ)": 12.91}, "agreement": "They agree on its sign, and span 0.21 eV (2% of ωB97M-V's).", "of_which_eV": {"zero-point": -0.14, "spin–orbit": 0.0}, "dissociation_energy_of_ZnMe2(thf)⁺_into_these_in_ωB97M-V_eV": 5.27}, {"dissociative attachment": "e⁻ + ZnMe2(thf) → ZnMe(thf)⁻ (as loosely held pieces) + CH3", "eV": {"ωB97M-V": 2.4, "PBE0-D3(BJ)": 2.29, "r²SCAN-D4": 2.24, "B2GP-PLYP-D3(BJ)": 2.36}, "agreement": "They agree on its sign, and span 0.16 eV (7% of ωB97M-V's).", "of_which_eV": {"zero-point": -0.26, "spin–orbit": 0.0}}, {"dissociative attachment": "e⁻ + ZnMe2(thf) → ZnMe(thf) + CH3⁻", "eV": {"ωB97M-V": 3.19, "PBE0-D3(BJ)": 3.16, "r²SCAN-D4": 3.1, "B2GP-PLYP-D3(BJ)": 3.18}, "agreement": "They agree on its sign, and span 0.09 eV (3% of ωB97M-V's).", "of_which_eV": {"zero-point": -0.21, "spin–orbit": 0.0}}, {"ion pair": "e⁻ + ZnMe2(thf) → ZnMe(thf)⁺ + CH3⁻ + e⁻", "eV": {"ωB97M-V": 8.06, "PBE0-D3(BJ)": 8.08, "r²SCAN-D4": 8.06, "B2GP-PLYP-D3(BJ)": 7.99}, "agreement": "They agree on its sign, and span 0.09 eV (1% of ωB97M-V's).", "of_which_eV": {"zero-point": -0.17, "spin–orbit": 0.0}}]}, {"parts": [{"species": "ZnMe2", "name": "dimethylzinc", "spins": {"ZnMe2": "singlet", "ZnMe2⁺": "doublet"}, "in_ωB97M-V_eV": {"adiabatic ionisation energy": 9.04}, "notes": ["No form of ZnMe2⁻ was found that holds its electron and lies less than 1 eV above ZnMe2, in ωB97X-D3(BJ) and without zero-point energy."]}, {"species": "THF", "name": "tetrahydrofuran", "spins": {"THF": "singlet", "THF⁺": "doublet"}, "in_ωB97M-V_eV": {"adiabatic ionisation energy": 9.22}, "notes": ["No form of THF⁻ was found that holds its electron and lies less than 1 eV above THF, in ωB97X-D3(BJ) and without zero-point energy."]}], "thresholds": [{"bond dissociation energy at 0 K": "ZnMe2(thf) → ZnMe2 + THF", "eV": {"ωB97M-V": 0.28, "PBE0-D3(BJ)": 0.24, "r²SCAN-D4": 0.28, "B2GP-PLYP-D3(BJ)": 0.29}, "agreement": "They agree on its sign, and span 0.05 eV (18% of ωB97M-V's).", "of_which_eV": {"zero-point": -0.06, "spin–orbit": 0.0}}, {"dissociative ionisation": "e⁻ + ZnMe2(thf) → ZnMe2⁺ + THF + 2 e⁻", "eV": {"ωB97M-V": 9.32, "PBE0-D3(BJ)": 9.05, "r²SCAN-D4": 9.02, "B2GP-PLYP-D3(BJ)": 9.2}, "agreement": "They agree on its sign, and span 0.30 eV (3% of ωB97M-V's).", "of_which_eV": {"zero-point": -0.12, "spin–orbit": 0.0}, "dissociation_energy_of_ZnMe2(thf)⁺_into_these_in_ωB97M-V_eV": 1.61}, {"dissociative ionisation": "e⁻ + ZnMe2(thf) → ZnMe2 + THF⁺ + 2 e⁻", "eV": {"ωB97M-V": 9.5, "PBE0-D3(BJ)": 9.3, "r²SCAN-D4": 9.2, "B2GP-PLYP-D3(BJ)": 9.61}, "agreement": "They agree on its sign, and span 0.41 eV (4% of ωB97M-V's).", "of_which_eV": {"zero-point": -0.15, "spin–orbit": 0.0}, "dissociation_energy_of_ZnMe2(thf)⁺_into_these_in_ωB97M-V_eV": 1.79}]}], "notes": ["In ωB97M-V the lowest dissociative ionisation here is e⁻ + ZnMe2(thf) → ZnMe(thf)⁺ + CH3 + 2 e⁻, at 8.11 eV. It's the lowest in the other methods too.", "In ωB97M-V the lowest dissociative attachment here is e⁻ + ZnMe2(thf) → ZnMe(thf)⁻ (as loosely held pieces) + CH3, at 2.40 eV. It's the lowest in the other methods too.", "Of the thresholds given, the lowest whose ion keeps its own bonds is e⁻ + ZnMe2(thf) → ZnMe(thf) + CH3⁻, at 3.19 eV."]}, "structures": [{"species": "ZnMe2(thf)", "spin": "singlet", "in_ωB97X-D3(BJ)": {"parts": [{"part": "Zn", "count": 1, "Hirshfeld_charge_e": 0.43}, {"part": "Me", "count": 2, "distances_Å": {"Zn–C": 1.963}, "Hirshfeld_charge_e": -0.28}, {"part": "thf", "count": 1, "distances_Å": {"Zn–O": 2.353}, "Hirshfeld_charge_e": 0.12}], "angles_degrees": {"C–Zn–C": [163], "C–Zn–O": [99]}, "zero_point_energy_eV": 5.192, "atoms_Å": "Zn 0.000 0.000 0.000; C -1.767 0.717 0.469; H -2.515 0.505 -0.315; H -1.745 1.812 0.613; H -2.148 0.280 1.407; C 1.734 -0.918 0.086; H 1.899 -1.562 -0.795; H 1.811 -1.562 0.978; H 2.577 -0.206 0.133; C 1.876 2.614 -1.965; C 0.484 3.274 -1.809; C -0.483 2.199 -2.324; O 0.214 0.963 -2.137; C 1.557 1.234 -2.554; H 2.550 3.189 -2.617; H 2.372 2.508 -0.988; H 0.389 4.211 -2.377; H 0.274 3.502 -0.753; H -1.431 2.140 -1.777; H -0.693 2.328 -3.401; H 1.589 1.249 -3.659; H 2.197 0.423 -2.186"}}, {"species": "ZnMe2(thf)⁺", "spin": "doublet", "⟨S²⟩_in_ωB97M-V": 0.76, "starts_relaxed": {"by the learned potential": 21, "by DFT": 2}, "in_ωB97X-D3(BJ)": {"parts": [{"part": "Zn", "count": 1, "Hirshfeld_charge_e": 0.56, "Hirshfeld_spin": 0.13}, {"part": "Me", "count": 1, "distances_Å": {"Zn–C": 1.959}, "Hirshfeld_charge_e": -0.06, "Hirshfeld_spin": 0.2}, {"part": "Me", "count": 1, "distances_Å": {"Zn–C": 2.198}, "Hirshfeld_charge_e": 0.14, "Hirshfeld_spin": 0.66}, {"part": "thf", "count": 1, "distances_Å": {"Zn–O": 1.95}, "Hirshfeld_charge_e": 0.36, "Hirshfeld_spin": 0.01}], "angles_degrees": {"C–Zn–C": [107], "C–Zn–O": [106, 147]}, "zero_point_energy_eV": 5.147, "atoms_Å": "Zn 0.000 0.000 0.000; C 1.243 0.357 -1.471; H 1.959 1.128 -1.155; H 1.768 -0.582 -1.704; H 0.675 0.705 -2.345; C -1.080 1.877 0.378; H -0.881 1.961 1.455; H -0.605 2.624 -0.264; H -2.084 1.548 0.081; C -0.734 -3.222 2.645; C -2.044 -2.450 2.833; C -1.692 -1.061 2.328; O -0.694 -1.301 1.276; C -0.228 -2.699 1.312; H -0.020 -2.984 3.449; H -0.876 -4.311 2.625; H -2.383 -2.428 3.877; H -2.847 -2.890 2.222; H -1.215 -0.438 3.100; H -2.533 -0.518 1.875; H 0.866 -2.688 1.210; H -0.680 -3.217 0.453"}}], "run_times": ["ωB97X-D3(BJ) relaxations of a neutral species, with its vibrations, and its single points in four functionals and with spin–orbit coupling, and its ions at that structure, its Hartree–Fock orbitals and its dipole in small fields, in PySCF, 2 runs (18 to 22 atoms): 774 to 1,053 s each on 8 vCPUs (AMD EPYC).", "search over the ions' shapes, conformers and spins, with the learned potential OrbMol-v2, 5 runs (4 to 22 atoms): 22 to 170 s each on 4 vCPUs (AMD EPYC).", "ωB97X-D3(BJ) relaxations of a cation, with its vibrations, and its single points in four functionals and with spin–orbit coupling, in PySCF, 2 runs (18 to 22 atoms): 490 to 1,115 s each on 8 vCPUs (AMD EPYC).", "ωB97X-D3(BJ) relaxations of an anion, in PySCF (22 atoms): 1,506 s on 8 vCPUs (Intel Xeon).", "search over shapes, conformers and spins, with the learned potential OrbMol-v2 (18 atoms): 71 s on 4 vCPUs (Intel Xeon).", "ωB97X-D3(BJ) relaxations of an anion, with its vibrations, and its single points in four functionals and with spin–orbit coupling, in PySCF (18 atoms): 1,236 s on 8 vCPUs (AMD EPYC).", "ωB97X-D3(BJ) relaxations of a neutral species, with its vibrations, and its single points in four functionals and with spin–orbit coupling, and its ions at that structure, its Hartree–Fock orbitals and its dipole in small fields, in PySCF, 3 runs (4 to 13 atoms): 35 to 308 s each on 4 vCPUs (AMD EPYC).", "ωB97X-D3(BJ) relaxations of a cation, with its vibrations, and its single points in four functionals and with spin–orbit coupling, in PySCF, 3 runs (4 to 13 atoms): 17 to 369 s each on 4 vCPUs (AMD EPYC).", "ωB97X-D3(BJ) relaxations of an anion, with its vibrations, and its single points in four functionals and with spin–orbit coupling, in PySCF (4 atoms): 29 s on 4 vCPUs (AMD EPYC).", "ωB97X-D3(BJ) relaxations of an anion, in PySCF, 2 runs (9 to 13 atoms): 40 to 110 s each on 4 vCPUs (AMD EPYC, Intel Xeon)."]}